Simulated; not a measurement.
{"formula": "AgCoF4", "space_group": "Cmmm", "property": "phonon spectrum", "method": {"name": "harmonic phonons by finite displacements in r²SCAN+U", "program": "Our DFT code for the forces and phonopy 4.13 for the interpolation, with our own scripts for the force constants and sums", "known_error": "In our tests of r²SCAN, 11 of 136 crystals with a measured structure had an imaginary mode, and in 7 crystals whose lowest mode was at 20i to 73i cm⁻¹, VASP's lay within 9 cm⁻¹ of it."}, "notes": ["The force constants are from frozen waves at 9 distinct wavevectors, on a superlattice that is at least 10 Å across.", "Its magnetic state has less symmetry than its space group, as has any distortion that comes with it, which can split modes, and where it makes two kinds of one named point, the softer is listed.", "The LO–TO splitting is from Born charges and ε∞ found by perturbation theory in our DFT code with PBEsol+U, on the crystal as relaxed in PBEsol+U, with a U of 3.32 eV on Co, so the longitudinal modes and the highest frequency are less sure than the rest.", "The optical frequencies at Γ are without the shift of the longitudinal modes.", "The zone's boundary is listed only where a wave doubles the cell.", "A negative frequency is an imaginary one.", "Wavevectors q are in the reciprocal axes of the conventional cell.", "The remaining notes are on the crystal's structure and ground state.", "In our tests on five chlorides and bromides, the gap in r²SCAN with a U was up to 1.5 eV too narrow. We have tested no fluoride, whose gap may be several eV too narrow.", "r²SCAN+U can choose the wrong magnetic order, or give one to a crystal that really has none."], "caution": "Some of these results are doubtful; see the notes after them.", "values": {"has_imaginary_modes": true, "most_imaginary_frequency_cm-1": -20, "most_imaginary_at": "Γ", "highest_frequency_cm-1": 598, "optical_frequencies_at_gamma_cm-1": [-20, 75, 107, 136, 190, 199, 210, 246, 277, 305, 357, 367, 418, 496, 560], "highest_longitudinal_frequency_at_gamma_cm-1": 591, "frequencies_at_zone_boundary_cm-1": {"q = (1, 0, 0)": [18, 22, 28, 28, 79, 126, 143, 191, 211, 211, 231, 292, 305, 355, 423, 428, 487, 568], "q = (1/2, 1/2, 0)": [27, 44, 54, 70, 102, 104, 117, 189, 194, 215, 241, 280, 305, 356, 397, 411, 501, 598], "q = (1, 0, 1/2)": [52, 68, 94, 108, 129, 148, 173, 184, 184, 214, 297, 329, 330, 334, 345, 431, 501, 537], "q = (0, 0, 1/2)": [53, 77, 90, 110, 142, 159, 168, 174, 188, 232, 288, 330, 339, 342, 347, 432, 496, 532], "q = (1/2, 1/2, 1/2)": [66, 70, 78, 87, 130, 135, 178, 186, 202, 238, 280, 319, 333, 339, 344, 438, 478, 551]}, "dispersion_cm-1": {"(ζ, 0, 0)": {"ζ = 0": [-20, 0, 0, 0, 75, 134, 136, 190, 199, 210, 246, 277, 305, 357, 367, 464, 496, 560], "ζ = 1/4*": [0, 11, 19, 56, 76, 132, 137, 191, 194, 211, 242, 280, 305, 357, 375, 463, 501, 562], "ζ = 1/2*": [17, 20, 32, 78, 97, 115, 140, 192, 194, 212, 237, 286, 305, 356, 390, 458, 503, 566], "ζ = 3/4*": [18, 22, 32, 68, 79, 121, 142, 192, 204, 212, 233, 291, 305, 356, 407, 444, 494, 568], "ζ = 1": [18, 22, 28, 28, 79, 126, 143, 191, 211, 211, 231, 292, 305, 355, 423, 428, 487, 568]}, "(0, ζ, 0)": {"ζ = 0": [-20, 0, 0, 0, 75, 107, 139, 190, 199, 210, 246, 280, 305, 357, 367, 418, 496, 591], "ζ = 1/4*": [-27, -12, 22, 58, 67, 109, 132, 191, 199, 212, 245, 278, 305, 357, 372, 417, 496, 592], "ζ = 1/2*": [-39, 23, 39, 55, 95, 115, 116, 192, 199, 213, 241, 279, 305, 355, 384, 416, 495, 592], "ζ = 3/4*": [-30, 27, 36, 61, 70, 122, 135, 192, 204, 212, 236, 287, 305, 355, 405, 422, 490, 582], "ζ = 1": [18, 22, 28, 28, 79, 126, 143, 191, 211, 211, 231, 292, 305, 355, 423, 428, 487, 568]}, "(0, 0, ζ)": {"ζ = 0": [-20, 0, 0, 0, 75, 107, 136, 190, 199, 246, 255, 277, 305, 367, 418, 420, 496, 560], "ζ = 1/8*": [13, 30, 38, 56, 104, 114, 119, 196, 207, 241, 261, 272, 311, 366, 406, 429, 496, 556], "ζ = 1/4": [39, 63, 82, 85, 97, 98, 180, 187, 219, 226, 270, 277, 325, 369, 376, 438, 497, 546], "ζ = 3/8*": [61, 66, 91, 104, 120, 122, 178, 199, 204, 222, 282, 306, 337, 345, 366, 436, 497, 536], "ζ = 1/2": [53, 77, 90, 110, 142, 159, 168, 174, 188, 232, 288, 330, 339, 342, 347, 432, 496, 532]}}, "density_of_states": {"bin_width_cm-1": 40, "percent_of_modes": [4, 12, 13, 6, 10, 11, 4, 8, 10, 4, 6, 0, 5, 3, 3], "percent_imaginary": 0.6}, "mean_frequency_cm-1": null, "zero_point_energy_meV_per_atom": null, "vibrational_entropy_J_per_K_mol_atoms": null, "isochoric_heat_capacity_J_per_K_mol_atoms": null}, "structure": {"cell": {"a": 7.321, "b": 7.324, "c": 3.09}, "sites": [["Ag", "2a", 0, 0, 0], ["Co", "2c", 0.5, 0, 0.5], ["F", "4g", 0.3263, 0, 0], ["F", "4j", 0, 0.2502, 0.5]], "relaxed_in": "r²SCAN+U (U = 2.3 eV on Co)", "starting_structure": "a calculated one from the Open Quantum Materials Database"}, "ground_state": {"method": "r²SCAN+U", "program": "our DFT code", "energy_above_hull_meV_per_atom": 27, "magnetic_order": "antiferromagnetic"}, "notes_on_the_results": {"notes": ["There are imaginary modes at 1 of the 9 wavevectors that were calculated. The lowest calculated mode is 20i cm⁻¹ at Γ. It has 100% of its kinetic energy on F. F moves furthest. So the crystal would probably distort at 0 K, unless zero-point motion prevents it. Heat can make such a structure stable, which harmonic phonons can't show. The interpolation between the waves goes down to 39i cm⁻¹, which may be its own error.", "The sums over the modes don't count as values, since they need every mode to be real. With every imaginary mode, which is 0.6% of all, taken as a real one of the same size, the sums over the zone give a mean frequency of 241 cm⁻¹, a zero-point energy of 44.9 meV per atom, and at 298 K an entropy of 29.4 and a heat capacity of 21.7 J/(K·mol of atoms). The lowest gap in the spectrum runs from 464 to 478 cm⁻¹.", "The forces are those of its calculated antiferromagnetic order at 0 K.", "The dispersion's lines are in the reciprocal axes of the conventional cell, and run from Γ up to the wave that doubles the primitive cell. A point with * is interpolated, which is least sure for the lowest branches, and can make a real mode imaginary. At ζ = 0 the longitudinal modes have their shift for that direction. A mode with * that lies below the lowest calculated one may be the interpolation's own error. The moments make some equivalent directions unlike. Each line is only one of those, and its indices don't say which. Here the interpolation may well make the lowest modes too soft.", "The remaining notes are on the crystal's structure and ground state.", "The crystal's relaxation began in space group C2/m with 6 atoms in the primitive cell, and ended within 0.03 Å of the higher symmetry of space group Cmmm.", "The crystal lies 27 meV per atom above another structure of this formula, one built by analogy with a form of AgPdF₄, in space group P2_1/c."]}, "run_times": {"this_property": ["Our DFT code, r²SCAN+U single point, 79 runs (spin-polarised): from 33 s (12 atoms, 360 k-points) to 2.4 min (48 atoms, 90 k-points) on 16 vCPUs (AMD EPYC), summing to 92 min.", "Our DFT code, PBEsol+U single point, 5 runs (12 atoms, spin-polarised): from 6 s (32 k-points, light settings) to 28 s (256 k-points) on 4 vCPUs (AMD EPYC), summing to 58 s.", "Our DFT code, PBEsol+U search for the lowest filling of the orbitals, 2 runs (12 atoms, 20 k-points, spin-polarised, light settings): 4 to 14 s each on 4 vCPUs (AMD EPYC).", "Our DFT code, PBEsol+U relaxation, 2 runs (12 atoms, spin-polarised): 16 s (224 k-points, 2 steps) and 17 s (108 k-points, 8 steps) on 16 vCPUs (AMD EPYC).", "Our DFT code, PBEsol+U single point with band energies, 2 runs (12 atoms, 224 k-points, spin-polarised): 10 s (bands at 27 k-points) and 15 s (bands at 205 k-points) on 16 vCPUs (AMD EPYC).", "Our DFT code, PBEsol+U DFPT permittivity and Born charges with their ground state (12 atoms, 224 k-points, further k-points of its own for the field's response, spin-polarised): 64 s on 16 vCPUs (AMD EPYC).", "phonopy, phonon spectrum and thermal properties from given force constants (6 atoms): 3 s on 4 vCPUs (Intel Xeon).", "phonopy, phonon density of states from given force constants (6 atoms): 2 s on 4 vCPUs (Intel Xeon).", "phonopy, phonon dispersion from given force constants (6 atoms): 1 s on 4 vCPUs (Intel Xeon).", "Together these used 25 vCPU-hours."]}}